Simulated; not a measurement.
{"formula": "ScIrO4", "space_group": "P2_1/c", "property": "shifts of the vibrations at Γ with pressure", "method": {"name": "harmonic modes at Γ, from force constants by displacements in r²SCAN, in cells with 1% less and more volume, with the shape and atoms relaxed, in the same magnetic order", "program": "The DFT code, with our own scripts for the modes and their slopes", "known_error": "We haven't tested a magnet's slopes against measurement, but in 14 insulators without moments, half of 62 measured slopes, all under 10 cm⁻¹ per GPa, were met within 0.4."}, "notes": ["A Grüneisen parameter is −d ln ν/d ln V, and a slope is that times the frequency over the bulk modulus, both at zero pressure and 0 K.", "In our tests, two codes' Grüneisen parameters differed by up to 0.15 for lines above 170 cm⁻¹, and mostly by up to 0.4 for those from 90 to 150, and none under 90 was compared. For a line near 90 cm⁻¹ that pressure softens fast, they were −5.9 and −4.4.", "Polar modes are taken at their transverse frequencies.", "The cell's angles change too, so the axes' changes needn't add up to the volume's.", "The values leave out spin–orbit coupling.", "The remaining notes are on the crystal's structure and ground state.", "The ground state's two gaps alone don't show whether spin–orbit coupling has inverted the bands.", "With spin–orbit coupling a gap in r²SCAN is usually too narrow, unless the bands are inverted, so it needn't be nearer the real one than the gap without.", "The magnetic orders were compared without spin–orbit coupling, which is strong on Ir, and can change which is lowest.", "r²SCAN can choose the wrong magnetic order, or give one to a crystal that really has none."], "caution": "The crystal's structure or ground state is in some doubt; see the notes after the results.", "structure": {"cell": {"a": 7.371, "b": 5.149, "c": 7.178, "beta": 100.23}, "sites": [["Sc", "4e", 0.1594, 0.241, 0.3578], ["Ir", "4e", 0.333, 0.7429, 0.1952], ["O", "4e", 0.0955, 0.5668, 0.1904], ["O", "4e", 0.2017, 0.0574, 0.1034], ["O", "4e", 0.3247, 0.5992, 0.9416], ["O", "4e", 0.4339, 0.0917, 0.8088]], "relaxed_in": "r²SCAN", "starting_structure": "a calculated one from the Alexandria database"}, "values": {"highest_mode_slope_cm-1_per_GPa": 6.2, "highest_mode_gruneisen_parameter": 1.68, "least_gruneisen_parameter_of_modes_from_50_cm-1": -4.7, "modes": [{"frequency_cm-1": 86, "symmetry": "Bg", "allowed_in": "Raman", "gruneisen_parameter": -0.8, "slope_cm-1_per_GPa": -0.4, "kinetic_energy_and_motion": "Ir 71%, Sc 17%"}, {"frequency_cm-1": 97, "symmetry": "Ag", "allowed_in": "Raman", "gruneisen_parameter": -0.3, "slope_cm-1_per_GPa": -0.1, "kinetic_energy_and_motion": "Ir 55%, Sc 32%"}, {"frequency_cm-1": 115, "symmetry": "Ag", "allowed_in": "Raman", "gruneisen_parameter": -0.2, "slope_cm-1_per_GPa": -0.1, "kinetic_energy_and_motion": "Ir 62%, O 23%"}, {"frequency_cm-1": 127, "symmetry": "Bg", "allowed_in": "Raman", "gruneisen_parameter": -0.3, "slope_cm-1_per_GPa": -0.2, "kinetic_energy_and_motion": "Ir 49%, Sc 28%, O 22%"}, {"frequency_cm-1": 141, "symmetry": "Au", "allowed_in": "infrared", "gruneisen_parameter": -4.7, "slope_cm-1_per_GPa": -3.4, "kinetic_energy_and_motion": "O 68%, Sc 17%, Ir 15%"}, {"frequency_cm-1": 155, "symmetry": "Ag", "allowed_in": "Raman", "gruneisen_parameter": 0.6, "slope_cm-1_per_GPa": 0.5, "kinetic_energy_and_motion": "Ir 58%, Sc 32%"}, {"frequency_cm-1": 160, "symmetry": "Bu", "allowed_in": "infrared", "gruneisen_parameter": -0.6, "slope_cm-1_per_GPa": -0.5, "kinetic_energy_and_motion": "Sc 49%, Ir 32%, O 19%"}, {"frequency_cm-1": 161, "symmetry": "Bg", "allowed_in": "Raman", "gruneisen_parameter": 0.4, "slope_cm-1_per_GPa": 0.3, "kinetic_energy_and_motion": "Ir 38%, O 34%, Sc 28%"}, {"frequency_cm-1": 166, "symmetry": "Au", "allowed_in": "infrared", "gruneisen_parameter": 0.3, "slope_cm-1_per_GPa": 0.3, "kinetic_energy_and_motion": "Ir 57%, Sc 29%"}, {"frequency_cm-1": 178, "symmetry": "Ag", "allowed_in": "Raman", "gruneisen_parameter": 0.85, "slope_cm-1_per_GPa": 0.8, "kinetic_energy_and_motion": "Ir 67%, O 23%"}, {"frequency_cm-1": 191, "symmetry": "Bu", "allowed_in": "infrared", "gruneisen_parameter": 0.19, "slope_cm-1_per_GPa": 0.2, "kinetic_energy_and_motion": "Ir 36%, Sc 33%, O 31%"}, {"frequency_cm-1": 192, "symmetry": "Bg", "allowed_in": "Raman", "gruneisen_parameter": 0.57, "slope_cm-1_per_GPa": 0.6, "kinetic_energy_and_motion": "Ir 48%, O 43%"}, {"frequency_cm-1": 196, "symmetry": "Au", "allowed_in": "infrared", "gruneisen_parameter": 0.46, "slope_cm-1_per_GPa": 0.5, "kinetic_energy_and_motion": "Sc 51%, O 32%, Ir 17%"}, {"frequency_cm-1": 213, "symmetry": "Ag", "allowed_in": "Raman", "gruneisen_parameter": 1.25, "slope_cm-1_per_GPa": 1.4, "kinetic_energy_and_motion": "Sc 81%"}, {"frequency_cm-1": 216, "symmetry": "Bu", "allowed_in": "infrared", "gruneisen_parameter": 0.0, "slope_cm-1_per_GPa": 0.0, "kinetic_energy_and_motion": "Sc 46%, O 31%, Ir 23%"}, {"frequency_cm-1": 219, "symmetry": "Au", "allowed_in": "infrared", "gruneisen_parameter": 1.08, "slope_cm-1_per_GPa": 1.2, "kinetic_energy_and_motion": "Ir 81%"}, {"frequency_cm-1": 238, "symmetry": "Ag", "allowed_in": "Raman", "gruneisen_parameter": 0.88, "slope_cm-1_per_GPa": 1.1, "kinetic_energy_and_motion": "Sc 65%, O 27%"}, {"frequency_cm-1": 247, "symmetry": "Bg", "allowed_in": "Raman", "gruneisen_parameter": 1.04, "slope_cm-1_per_GPa": 1.3, "kinetic_energy_and_motion": "Sc 44%, O 33%, Ir 23%"}, {"frequency_cm-1": 248, "symmetry": "Bu", "allowed_in": "infrared", "gruneisen_parameter": 0.31, "slope_cm-1_per_GPa": 0.4, "kinetic_energy_and_motion": "O 48%, Sc 37%, Ir 15%"}, {"frequency_cm-1": 251, "symmetry": "Bg", "allowed_in": "Raman", "gruneisen_parameter": 0.58, "slope_cm-1_per_GPa": 0.8, "kinetic_energy_and_motion": "Sc 42%, O 42%, Ir 15%"}, {"frequency_cm-1": 263, "symmetry": "Bu", "allowed_in": "infrared", "gruneisen_parameter": 0.31, "slope_cm-1_per_GPa": 0.4, "kinetic_energy_and_motion": "O 65%, Sc 26%"}, {"frequency_cm-1": 277, "symmetry": "Au", "allowed_in": "infrared", "gruneisen_parameter": 0.09, "slope_cm-1_per_GPa": 0.1, "kinetic_energy_and_motion": "O 67%, Sc 25%"}, {"frequency_cm-1": 291, "symmetry": "Bu", "allowed_in": "infrared", "gruneisen_parameter": 1.15, "slope_cm-1_per_GPa": 1.7, "kinetic_energy_and_motion": "Sc 48%, O 33%, Ir 19%"}, {"frequency_cm-1": 296, "symmetry": "Au", "allowed_in": "infrared", "gruneisen_parameter": 0.31, "slope_cm-1_per_GPa": 0.5, "kinetic_energy_and_motion": "O 55%, Sc 36%"}, {"frequency_cm-1": 306, "symmetry": "Ag", "allowed_in": "Raman", "gruneisen_parameter": 0.49, "slope_cm-1_per_GPa": 0.8, "kinetic_energy_and_motion": "O 71%, Sc 26%"}, {"frequency_cm-1": 318, "symmetry": "Au", "allowed_in": "infrared", "gruneisen_parameter": 0.6, "slope_cm-1_per_GPa": 1.0, "kinetic_energy_and_motion": "O 72%, Sc 18%"}, {"frequency_cm-1": 324, "symmetry": "Bg", "allowed_in": "Raman", "gruneisen_parameter": 0.69, "slope_cm-1_per_GPa": 1.2, "kinetic_energy_and_motion": "O 77%"}, {"frequency_cm-1": 329, "symmetry": "Ag", "allowed_in": "Raman", "gruneisen_parameter": 0.87, "slope_cm-1_per_GPa": 1.5, "kinetic_energy_and_motion": "O 90%"}, {"frequency_cm-1": 334, "symmetry": "Au", "allowed_in": "infrared", "gruneisen_parameter": 0.52, "slope_cm-1_per_GPa": 0.9, "kinetic_energy_and_motion": "O 84%"}, {"frequency_cm-1": 343, "symmetry": "Ag", "allowed_in": "Raman", "gruneisen_parameter": 0.11, "slope_cm-1_per_GPa": 0.2, "kinetic_energy_and_motion": "O 96%"}, {"frequency_cm-1": 353, "symmetry": "Bu", "allowed_in": "infrared", "gruneisen_parameter": 0.07, "slope_cm-1_per_GPa": 0.1, "kinetic_energy_and_motion": "O 92%"}, {"frequency_cm-1": 354, "symmetry": "Au", "allowed_in": "infrared", "gruneisen_parameter": 1.43, "slope_cm-1_per_GPa": 2.6, "kinetic_energy_and_motion": "Sc 60%, O 33%; stretches Sc–O"}, {"frequency_cm-1": 356, "symmetry": "Bg", "allowed_in": "Raman", "gruneisen_parameter": 1.83, "slope_cm-1_per_GPa": 3.4, "kinetic_energy_and_motion": "Sc 75%; stretches Sc–O"}, {"frequency_cm-1": 365, "symmetry": "Bu", "allowed_in": "infrared", "gruneisen_parameter": 0.3, "slope_cm-1_per_GPa": 0.6, "kinetic_energy_and_motion": "O 84%"}, {"frequency_cm-1": 380, "symmetry": "Bg", "allowed_in": "Raman", "gruneisen_parameter": 0.86, "slope_cm-1_per_GPa": 1.7, "kinetic_energy_and_motion": "O 69%, Sc 25%"}, {"frequency_cm-1": 402, "symmetry": "Bg", "allowed_in": "Raman", "gruneisen_parameter": 0.38, "slope_cm-1_per_GPa": 0.8, "kinetic_energy_and_motion": "O 93%"}, {"frequency_cm-1": 408, "symmetry": "Ag", "allowed_in": "Raman", "gruneisen_parameter": 0.58, "slope_cm-1_per_GPa": 1.2, "kinetic_energy_and_motion": "O 92%"}, {"frequency_cm-1": 421, "symmetry": "Ag", "allowed_in": "Raman", "gruneisen_parameter": 1.76, "slope_cm-1_per_GPa": 3.9, "kinetic_energy_and_motion": "O 91%; stretches Sc–O"}, {"frequency_cm-1": 423, "symmetry": "Au", "allowed_in": "infrared", "gruneisen_parameter": 1.34, "slope_cm-1_per_GPa": 3.0, "kinetic_energy_and_motion": "O 76%"}, {"frequency_cm-1": 434, "symmetry": "Ag", "allowed_in": "Raman", "gruneisen_parameter": 1.34, "slope_cm-1_per_GPa": 3.0, "kinetic_energy_and_motion": "O 88%; stretches Sc–O"}, {"frequency_cm-1": 437, "symmetry": "Bu", "allowed_in": "infrared", "gruneisen_parameter": 1.37, "slope_cm-1_per_GPa": 3.1, "kinetic_energy_and_motion": "O 90%; stretches Sc–O"}, {"frequency_cm-1": 440, "symmetry": "Au", "allowed_in": "infrared", "gruneisen_parameter": 0.85, "slope_cm-1_per_GPa": 2.0, "kinetic_energy_and_motion": "O 97%; stretches Sc–O"}, {"frequency_cm-1": 451, "symmetry": "Bu", "allowed_in": "infrared", "gruneisen_parameter": 1.53, "slope_cm-1_per_GPa": 3.6, "kinetic_energy_and_motion": "O 94%; stretches Sc–O"}, {"frequency_cm-1": 453, "symmetry": "Bg", "allowed_in": "Raman", "gruneisen_parameter": 0.9, "slope_cm-1_per_GPa": 2.1, "kinetic_energy_and_motion": "O 92%; stretches Sc–O"}, {"frequency_cm-1": 455, "symmetry": "Bg", "allowed_in": "Raman", "gruneisen_parameter": 1.38, "slope_cm-1_per_GPa": 3.3, "kinetic_energy_and_motion": "O 95%"}, {"frequency_cm-1": 470, "symmetry": "Ag", "allowed_in": "Raman", "gruneisen_parameter": 1.67, "slope_cm-1_per_GPa": 4.1, "kinetic_energy_and_motion": "O 89%; stretches Sc–O"}, {"frequency_cm-1": 486, "symmetry": "Bu", "allowed_in": "infrared", "gruneisen_parameter": 1.72, "slope_cm-1_per_GPa": 4.3, "kinetic_energy_and_motion": "O 90%; stretches Sc–O"}, {"frequency_cm-1": 490, "symmetry": "Ag", "allowed_in": "Raman", "gruneisen_parameter": 1.83, "slope_cm-1_per_GPa": 4.7, "kinetic_energy_and_motion": "O 92%; stretches Sc–O"}, {"frequency_cm-1": 498, "symmetry": "Au", "allowed_in": "infrared", "gruneisen_parameter": 1.78, "slope_cm-1_per_GPa": 4.6, "kinetic_energy_and_motion": "O 90%; stretches Sc–O"}, {"frequency_cm-1": 523, "symmetry": "Bu", "allowed_in": "infrared", "gruneisen_parameter": 1.45, "slope_cm-1_per_GPa": 3.9, "kinetic_energy_and_motion": "O 93%; stretches Sc–O and Ir–O"}, {"frequency_cm-1": 529, "symmetry": "Bg", "allowed_in": "Raman", "gruneisen_parameter": 1.19, "slope_cm-1_per_GPa": 3.3, "kinetic_energy_and_motion": "O 92%; stretches Sc–O and Ir–O"}, {"frequency_cm-1": 552, "symmetry": "Bg", "allowed_in": "Raman", "gruneisen_parameter": 1.61, "slope_cm-1_per_GPa": 4.6, "kinetic_energy_and_motion": "O 94%; stretches Ir–O"}, {"frequency_cm-1": 554, "symmetry": "Au", "allowed_in": "infrared", "gruneisen_parameter": 1.34, "slope_cm-1_per_GPa": 3.9, "kinetic_energy_and_motion": "O 94%; stretches Sc–O and Ir–O"}, {"frequency_cm-1": 554, "symmetry": "Bu", "allowed_in": "infrared", "gruneisen_parameter": 1.73, "slope_cm-1_per_GPa": 5.0, "kinetic_energy_and_motion": "O 94%; stretches Ir–O"}, {"frequency_cm-1": 579, "symmetry": "Bg", "allowed_in": "Raman", "gruneisen_parameter": 1.25, "slope_cm-1_per_GPa": 3.8, "kinetic_energy_and_motion": "O 93%; stretches Sc–O and Ir–O"}, {"frequency_cm-1": 582, "symmetry": "Au", "allowed_in": "infrared", "gruneisen_parameter": 1.72, "slope_cm-1_per_GPa": 5.2, "kinetic_energy_and_motion": "O 98%; stretches Ir–O"}, {"frequency_cm-1": 583, "symmetry": "Ag", "allowed_in": "Raman", "gruneisen_parameter": 1.71, "slope_cm-1_per_GPa": 5.2, "kinetic_energy_and_motion": "O 94%; stretches Ir–O and Sc–O"}, {"frequency_cm-1": 625, "symmetry": "Au", "allowed_in": "infrared", "gruneisen_parameter": 1.33, "slope_cm-1_per_GPa": 4.3, "kinetic_energy_and_motion": "O 96%; stretches Ir–O"}, {"frequency_cm-1": 626, "symmetry": "Bu", "allowed_in": "infrared", "gruneisen_parameter": 1.75, "slope_cm-1_per_GPa": 5.7, "kinetic_energy_and_motion": "O 99%; stretches Ir–O"}, {"frequency_cm-1": 630, "symmetry": "Bg", "allowed_in": "Raman", "gruneisen_parameter": 1.8, "slope_cm-1_per_GPa": 5.9, "kinetic_energy_and_motion": "O 97%; stretches Ir–O"}, {"frequency_cm-1": 631, "symmetry": "Ag", "allowed_in": "Raman", "gruneisen_parameter": 1.84, "slope_cm-1_per_GPa": 6.0, "kinetic_energy_and_motion": "O 98%; stretches Ir–O"}, {"frequency_cm-1": 636, "symmetry": "Bu", "allowed_in": "infrared", "gruneisen_parameter": 1.85, "slope_cm-1_per_GPa": 6.1, "kinetic_energy_and_motion": "O 97%; stretches Ir–O"}, {"frequency_cm-1": 650, "symmetry": "Ag", "allowed_in": "Raman", "gruneisen_parameter": 2.01, "slope_cm-1_per_GPa": 6.8, "kinetic_energy_and_motion": "O 96%; stretches Ir–O"}, {"frequency_cm-1": 656, "symmetry": "Bg", "allowed_in": "Raman", "gruneisen_parameter": 1.63, "slope_cm-1_per_GPa": 5.6, "kinetic_energy_and_motion": "O 97%; stretches Ir–O and Sc–O"}, {"frequency_cm-1": 673, "symmetry": "Au", "allowed_in": "infrared", "gruneisen_parameter": 1.59, "slope_cm-1_per_GPa": 5.6, "kinetic_energy_and_motion": "O 99%; stretches Ir–O and Sc–O"}, {"frequency_cm-1": 686, "symmetry": "Bu", "allowed_in": "infrared", "gruneisen_parameter": 1.57, "slope_cm-1_per_GPa": 5.6, "kinetic_energy_and_motion": "O 97%; stretches Ir–O and Sc–O"}, {"frequency_cm-1": 706, "symmetry": "Au", "allowed_in": "infrared", "gruneisen_parameter": 1.74, "slope_cm-1_per_GPa": 6.4, "kinetic_energy_and_motion": "O 99%; stretches Ir–O"}, {"frequency_cm-1": 707, "symmetry": "Ag", "allowed_in": "Raman", "gruneisen_parameter": 1.3, "slope_cm-1_per_GPa": 4.8, "kinetic_energy_and_motion": "O 95%; stretches Ir–O"}, {"frequency_cm-1": 709, "symmetry": "Bg", "allowed_in": "Raman", "gruneisen_parameter": 1.68, "slope_cm-1_per_GPa": 6.2, "kinetic_energy_and_motion": "O 100%; stretches Ir–O"}], "bulk_modulus_GPa": 192, "percent_change_of_axes_for_1_percent_of_volume": {"a": 0.39, "b": 0.28, "c": 0.36}}, "ground_state": {"method": "r²SCAN", "program": "dft", "energy_above_hull_meV_per_atom": 29, "magnetic_order": "antiferromagnetic"}, "notes_on_the_results": {"notes": ["A separate calculation of its harmonic spectrum, by frozen waves, found no imaginary mode at its own wavevectors.", "The remaining notes are on the crystal's structure and ground state.", "Without a U, the gap in r²SCAN of a compound with moments on an open d shell can be several times too narrow.", "By the formula's charges, its Ir has four 5d electrons, and in an octahedron spin–orbit coupling usually leaves such an ion with no moment (J = 0). So the real crystal may well have no moments on Ir, and no order of them. In our tests K₂OsBr₆ and Ba₂YIrO₆ kept their moments even with the coupling, though both are really non-magnetic (Warzanowski et al., doi:10.1103/PhysRevB.108.125120, 2023; and Hammerath et al., arXiv:1707.06027, 2017)."]}, "run_times": {"this_property": ["r²SCAN relaxation in a fixed cell, 7 runs (24 atoms, 144 k-points, spin-polarised): from 35 s (1 step) to 1.9 min (6 steps) on 16 vCPUs (AMD EPYC), summing to 8.8 min.", "r²SCAN finite-difference Γ-point phonons with their ground state, 3 runs (24 atoms, 144 k-points, spin-polarised): 46 to 73 min each on 16 vCPUs (Intel Xeon), summing to 3.1 h.", "Together these used 52 vCPU-hours."]}}